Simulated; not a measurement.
{"formula": "Ti2CS", "space_group": "P6_3/mmc", "property": "sound speeds, the Debye temperature, and rough estimates of the thermal conductivity", "method": {"name": "Christoffel's equation for sound, starting from the crystal as relaxed in r²SCAN+rVV10", "program": "dft", "run_in": "r²SCAN+rVV10", "by_quantity": ["Debye temperature, longitudinal speed of sound, transverse speed of sound: r²SCAN+rVV10, from the elastic constants"], "in_general": "The elastic constants, from strained cells in the ground state's own method, give the speeds and the Debye temperature. Cahill's model gives the conductivity of a glass, and Slack's formula a rough one for the crystal, with no scattering calculated and the anharmonicity guessed from Poisson's ratio. In our test on 51 measured crystals, with r²SCAN's elastic constants, Slack's was typically off by a factor of 2.6, either way. The ground state's own program gives the stresses. Our own scripts fit the elastic constants to them, and apply the published formulas."}, "structure": {"cell": {"a": 3.195, "c": 11.199}, "sites": [["Ti", "4f", "1/3", "2/3", 0.5992], ["C", "2a", 0, 0, 0], ["S", "2c", "1/3", "2/3", 0.25]], "relaxed_in": "r²SCAN+rVV10", "starting_structure": "a measured one from the Crystallography Open Database"}, "values": {"longitudinal_sound_speed_of_a_polycrystal_in_km/s": 9.06, "shear_sound_speed_of_a_polycrystal_in_km/s": 5.54, "Debye_mean_of_the_sound_speeds_in_km/s": 6.11, "highest_sound_speed_in_any_direction_in_km/s": 9.35, "lowest_sound_speed_in_any_direction_in_km/s": 5.21, "acoustic_impedance_of_a_polycrystal_in_MRayl": 42.5, "Debye_temperature_from_the_elastic_constants_in_K": 786, "least_lattice_thermal_conductivity_at_300_K_by_Cahill's_model_in_W/(m_K)": 1.48, "lattice_thermal_conductivity_at_300_K_by_Slack's_formula_in_W/(m_K)": null}, "notes_on_the_results": {"notes": ["Sound, from the elastic constants by the DFT code's r²SCAN+rVV10: in a polycrystal 9.06 km/s lengthwise and 5.54 in shear, from a bulk modulus of 193 GPa, a shear modulus of 144 GPa and a density of 4.69 g/cm³. Its acoustic impedance is 42.5 MRayl.", "The three waves' speeds in km/s are 8.74, 6.01 and 5.21 along a; 9.06, 6.01 and 6.01 along c. Over all directions they range from 5.21 to 9.35.", "Debye temperature: 786 K, from a mean speed of 6.11 km/s, which is over the single crystal's directions and weights the slowest waves most.", "Cahill's model gives 1.48 W/(m K) at 300 K for the conductivity that its lattice would have as a glass, which is roughly the least that it could have.", "In r²SCAN+rVV10 it is a metal, whose electrons carry and scatter heat, so Slack's estimate is left out."]}, "run_times": {"this_calculation": ["r²SCAN+rVV10 relaxation in a fixed cell for the elastic constants, 4 runs (8 atoms, 2,646 k-points): from 26 s (3 steps) to 2.2 min (4 steps) on 16 vCPUs, summing to 4.5 min."]}}